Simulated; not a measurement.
{"formula": "Tl2Au2P2Se6", "space_group": "C2/m", "property": "band gap", "method": {"name": "HSE06, without phonons or spin–orbit coupling, but for the values that name the coupling", "program": "dft", "known_error": "In our tests on 150 semiconductors to which it gave 1 to 4 eV, HSE06 missed the measured gap by 0.3 eV on average, and was up to about 1 eV too narrow in ionic ones."}, "notes": ["HSE06's band edges were sought on its k-mesh, at points where the ground state's bands lie at or near their edges, and where its own levels pointed to a narrower gap. So a place that symmetry doesn't fix is usually taken from those bands, and is only rough.", "The change that spin–orbit coupling makes to the gap is from HSE06 made self-consistent with it.", "In our tests on 16 gaps under 4 eV, HSE06 with the coupling was 0.2 eV narrower than measured on average, and it can be 1 eV narrower in an ionic crystal.", "Coordinates of k are in the reciprocal axes of the conventional cell."], "values": {"band_gap_eV": 1.61, "gap_type": "indirect", "valence_top_at": "zone-boundary point k = (1, 0, −0.5)", "conduction_bottom_at": "near k = (0.34, 0, −0.49)", "least_direct_gap_eV": 1.69, "least_direct_gap_at": "near k = (0.31, 0, −0.46)", "band_gap_with_spin_orbit_eV": 1.56, "least_direct_gap_with_spin_orbit_eV": 1.65}, "structure": {"cell": {"a": 12.248, "b": 7.163, "c": 8.363, "beta": 121.6}, "sites": [["Tl", "4i", 0.2186, 0, 0.7731], ["Au", "4g", 0, 0.2673, 0], ["P", "4i", 0.4664, 0, 0.3463], ["Se", "4i", 0.2598, 0, 0.1826], ["Se", "8j", 0.0604, 0.2435, 0.3262]], "relaxed_in": "r²SCAN+rVV10", "starting_structure": "a measured one from the Crystallography Open Database"}, "ground_state": {"method": "r²SCAN+rVV10", "program": "dft", "energy_above_hull_meV_per_atom": 0, "band_gap_eV": 1.12, "band_gap_with_spin_orbit_eV": 1.07, "magnetic_order": "none"}, "run_times": {"this_property": ["HSE06 single point with band energies, 2 runs (12 atoms): 27 s (16 k-points, bands at 3 k-points) and 77 s (60 k-points, bands at 6 k-points) on 16 vCPUs (AMD EPYC).", "HSE06+SOC single point with band energies (12 atoms, 16 k-points, bands at 3 k-points): 2.3 min on 32 vCPUs (AMD EPYC).", "Together these used 1.7 vCPU-hours."]}}